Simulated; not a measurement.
{"formula": "HfRuTe", "space_group": "F-43m", "property": "band gap under pressure", "method": {"name": "r²SCAN, from cells of slightly less and more volume with the shape and atoms relaxed, at 0 K", "program": "dft", "known_error": "In our tests of r²SCAN on nine mostly stiff crystals without moments, the gap's dE/d ln V was on average 1.0 eV from the measured one and its dE/dP 7 meV per GPa, though a soft crystal's error per GPa can be many times that."}, "notes": ["The slopes leave out spin–orbit coupling, which can change them."], "caution": "The crystal's structure or ground state is in some doubt; see the notes after the results.", "structure": {"cell": {"a": 6.261}, "sites": [["Hf", "4a", 0, 0, 0], ["Ru", "4c", 0.25, 0.25, 0.25], ["Te", "4b", 0.5, 0.5, 0.5]], "relaxed_in": "r²SCAN", "starting_structure": "a calculated one from the Alexandria database"}, "values": {"gap_slope_with_pressure_meV_per_GPa": 50.1, "gap_slope_with_log_volume_eV": -7.86, "least_direct_gap_slope_with_log_volume_eV": -7.86, "hydrostatic_bulk_modulus_GPa": 157}, "ground_state": {"method": "r²SCAN", "program": "dft", "energy_above_hull_meV_per_atom": 65, "band_gap_eV": 0.49, "band_gap_with_spin_orbit_eV": 0.48, "magnetic_order": "none"}, "notes_on_the_results": {"notes": ["With 2% less and more volume (steps of 0.02 in ln V), and the shape and atoms relaxed, the pressure changes by +3.28 and −2.99 GPa, which is a bulk modulus of 157 GPa.", "The r²SCAN gap changes by +160 meV when squeezed and by −155 meV when stretched, so dE/d ln V is −7.86 eV and dE/dP is 50.1 meV per GPa.", "The gap stays direct, so the least direct gap has nearly the same slope.", "The remaining notes are on the crystal's structure and ground state.", "In r²SCAN, a gap as narrow as this crystal's is often half the real one, or less."]}, "run_times": {"this_property": ["r²SCAN relaxation in a fixed cell, 3 runs (3 atoms, 9×9×9 k-mesh, 1 step): 9 to 10 s each on 4 vCPUs (AMD EPYC), summing to 28 s.", "r²SCAN single point with band energies, 3 runs (3 atoms, 7×7×7 k-mesh, bands at 32 k-points): 6 to 7 s each on 4 vCPUs (AMD EPYC), summing to 20 s.", "Together these used 3.2 vCPU-minutes."]}}